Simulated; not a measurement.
{"formula": "Ba5Re3O15(NO3)", "space_group": "P6_3cm", "property": "electric field gradients and quadrupole couplings", "method": {"name": "r²SCAN", "program": "dft", "known_error": "In our tests on 74 crystals, 83 quadrupole couplings of various elements lay typically 10% from the measured ones, and within 25% four times in five, though small ones can be far off."}, "notes": ["The gradients are for atoms at rest. Vzz is the tensor's principal value of largest size. A coupling is the size of eQVzz/h, for the isotope's tabulated quadrupole moment Q (Stone, IAEA, INDC(NDS)-0833, 2021). A site's number counts its element's sites in the structure's order. The gradients are calculated with harder PAW data than usual, which can change the gradients at elements other than Re by about a tenth.", "Spin–orbit coupling is left out, which can move the gradients at and beside Re. In our tests it moved some heavy elements' by next to nothing, and Bi's in Bi₂Se₃ by over half.", "The remaining notes are on the crystal's structure and ground state.", "The gap in r²SCAN is typically 20 to 30% too narrow, by our tests."], "caution": "Some of these results are doubtful; see the notes after them.", "structure": {"cell": {"a": 11.281, "c": 7.697}, "sites": [["Ba", "4b", "1/3", "2/3", 0], ["Ba", "6c", 0.2778, 0, 0.2464], ["Re", "6c", 0.395, 0, 0.7977], ["N", "2a", 0, 0, 0.4136], ["O", "6c", 0.1109, 0, 0.912], ["O", "6c", 0.3036, 0, 0.6157], ["O", "12d", 0.1276, 0.5508, 0.2564], ["O", "12d", 0.1291, 0.3965, 0.9399]], "relaxed_in": "r²SCAN", "starting_structure": "a measured one from the Crystallography Open Database"}, "values": {"sites": {"Ba1": {"Vzz_1e21_V_per_m2": 2.57, "asymmetry": 0.0, "isotope": "137Ba", "quadrupole_coupling_size_MHz": 14.7, "highest_NQR_line_MHz": 7.34}, "Ba2": {"Vzz_1e21_V_per_m2": -8.24, "asymmetry": 0.27, "isotope": "137Ba", "quadrupole_coupling_size_MHz": 47.0, "highest_NQR_line_MHz": 23.8}, "Re": {"Vzz_1e21_V_per_m2": 42.4, "asymmetry": 0.09, "Vzz_axis": "towards a neighbouring O", "isotope": "187Re", "quadrupole_coupling_size_MHz": 1987, "highest_NQR_line_MHz": 595}, "N": {"Vzz_1e21_V_per_m2": 0.53, "asymmetry": 0.0, "isotope": "14N", "quadrupole_coupling_size_MHz": 0.263, "highest_NQR_line_MHz": 0.197}, "O1": {"Vzz_1e21_V_per_m2": 20.8, "asymmetry": 0.93, "isotope": "17O", "quadrupole_coupling_size_MHz": 12.9, "highest_NQR_line_MHz": 3.44}, "O2": {"Vzz_1e21_V_per_m2": 4.04, "asymmetry": 0.08, "isotope": "17O", "quadrupole_coupling_size_MHz": 2.5, "highest_NQR_line_MHz": 0.749}, "O3": {"Vzz_1e21_V_per_m2": 5.66, "asymmetry": 0.61, "isotope": "17O", "quadrupole_coupling_size_MHz": 3.5, "highest_NQR_line_MHz": 0.988}, "O4": {"Vzz_1e21_V_per_m2": 5.46, "asymmetry": 0.43, "isotope": "17O", "quadrupole_coupling_size_MHz": 3.38, "highest_NQR_line_MHz": 0.98}}}, "ground_state": {"method": "r²SCAN", "program": "dft", "energy_above_hull_meV_per_atom": 0, "magnetic_order": "none"}, "notes_on_the_results": {"notes": ["Among the atoms of Re, Vzz lies along 6 different directions.", "By Löwdin's projections, Re's d orbitals hold 4.55 electrons, and dxy + dx²−y² − (dxz + dyz)/2 − dz² is −0.07, with z along the axis of Vzz. These counts move charge from anions to cations, so they compare only between sites with like neighbours, and to about 0.03 electron. A positive imbalance makes Vzz more positive, but uneven p orbitals, which aren't counted, often outweigh it.", "Where the asymmetry is near 1, Vzz's sign and axis say little.", "The remaining notes are on the crystal's structure and ground state.", "The crystal's relaxation moved far from the starting structure."]}, "run_times": {"this_property": ["r²SCAN single point with electric field gradients (54 atoms, 80 k-points, 800 eV cutoff): 1.8 min on 16 vCPUs (AMD EPYC).", "r²SCAN single point (54 atoms, 80 k-points): 62 s on 16 vCPUs (AMD EPYC).", "Together these used 45 vCPU-minutes."]}}